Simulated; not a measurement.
{"formula": "Sr5Ir6O18", "space_group": "Im-3", "property": "Mössbauer parameters", "of": {"nucleus": "193Ir"}, "method": {"name": "r²SCAN", "program": "dft", "known_error": "These runs use's own PAW data, which differ from the ground state's."}, "notes": ["Spin–orbit coupling is left out, which can move the gradients at and beside Ir. In our tests it moved some heavy elements' by next to nothing, and Bi's in Bi₂Se₃ by over half."], "caution": "The crystal's structure or ground state is in some doubt; see the notes after the results.", "values": {"sites": {"Ir": {"isomer_shift_mm_per_s": -0.69, "quadrupole_splitting_mm_per_s": -4.26, "Vzz_1e21_V_per_m2": -27.6, "asymmetry": 0.01, "Vzz_axis": "along ⟨100⟩"}}}, "structure": {"cell": {"a": 9.296}, "sites": [["Sr", "2a", 0, 0, 0], ["Sr", "8c", 0.25, 0.25, 0.25], ["Ir", "12e", 0.1557, 0, 0.5], ["O", "12d", 0.3464, 0, 0], ["O", "24g", 0, 0.3359, 0.2896]], "relaxed_in": "r²SCAN", "starting_structure": "a calculated one from the Materials Project"}, "ground_state": {"method": "r²SCAN", "program": "dft", "energy_above_hull_meV_per_atom": 148, "magnetic_order": "none"}, "notes_on_the_results": {"notes": ["The parameters are for atoms at rest. Velocities are for the γ ray of 73 keV. The splitting has the sign of eQVzz, for the ground level's tabulated quadrupole moment Q of +751 mb (Stone, IAEA, INDC(NDS)-0833, 2021).", "By Löwdin's projections in the DFT code, Ir's d orbitals hold 6.99 electrons, and dxy + dx²−y² − (dxz + dyz)/2 − dz² is −0.47, with z along the axis of Vzz. These counts move charge from anions to cations, so they compare only between sites with like neighbours, and to about 0.03 electron. A positive imbalance makes Vzz more positive, but uneven p orbitals, which aren't counted, often outweigh it.", "The isomer shift is against Ir metal, from the density at the nucleus by a straight line that is fitted to the measured shifts of 7 sites. So few sites make the known error itself unsure, and five of them are complex ions, which we calculated in salts of our own choice.", "The remaining notes are on the crystal's structure and ground state.", "Started from a learned potential's guess instead, DFT relaxes the crystal into another form, with space group C2/m and 13.58 Å³ per atom, which is 33 meV per atom lower, and which the energy above the hull doesn't count.", "Another structure of this formula, one from the Materials Project in space group Im-3 too, with much the same sites but 2% smaller in volume, lies 18 meV per atom below the crystal."]}, "run_times": {"this_property": ["r²SCAN single point with electric field gradients (29 atoms, 256 k-points): 34 s on 4 vCPUs (Intel Xeon).", "r²SCAN single point with electric field gradients on a coarser k-mesh as a check (29 atoms, 5×5×5 k-mesh): 21 s on 4 vCPUs (Intel Xeon).", "r²SCAN single point (29 atoms, 6×6×6 k-mesh): 8 s on 16 vCPUs (AMD EPYC).", "Together these used 5.8 vCPU-minutes."]}}